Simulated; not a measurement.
{"formula": "Ti8In4CN3", "space_group": "P-3m1", "property": "optical response and colour of a metal", "method": {"name": "r²SCAN", "program": "dft", "known_error": "In our tests on 21 metals, its reflectance near 633 nm missed the measured one by 4 percentage points in the median, but by 19 to 28 in copper, TiN and AuAl₂, and in an earlier test by 38 in VN."}, "notes": ["The spectrum is that of independent particles, without local fields or spin–orbit coupling. The free electrons' damping isn't calculated, but taken as 0.1 eV. The transitions between bands are smeared by 0.1 eV, and their lifetimes, which would smooth peaks and dips, are left out.", "A reflectance is a flat surface's at normal incidence, and the colour is that of its mirror reflection in daylight. They and ε are means over polarisations. The film is free-standing and has that mean ε, and the sunlight is AM1.5G. The sphere is far smaller than the wavelength, and a value for a range is a mean over photon energy.", "The lowest plasmon is taken as the first energy at which ε₁ rises through zero with an ε₂ under 2, or under 5 if that zero is sharp. The strongest peak of energy loss can lie far higher. Over 8 eV ε₁ often grazes zero, so the plasmon can be many eV wide, and another zero could have counted. Its energy hasn't been tested against measurement."], "structure": {"cell": {"a": 3.096, "c": 27.961}, "sites": [["Ti", "2d", "1/3", "2/3", 0.04], ["Ti", "2d", "1/3", "2/3", 0.2121], ["Ti", "2d", "1/3", "2/3", 0.5394], ["Ti", "2d", "1/3", "2/3", 0.7098], ["In", "2d", "1/3", "2/3", 0.3754], ["In", "2d", "1/3", "2/3", 0.8735], ["C", "1a", 0, 0, 0], ["N", "1b", 0, 0, 0.5], ["N", "2c", 0, 0, 0.2509]], "relaxed_in": "r²SCAN", "starting_structure": "a calculated one, made by putting other elements into a structure from the Materials Project or the Crystallography Open Database and relaxing it with the learned potential PET-OMat"}, "values": {"unscreened_plasma_energy_of_free_electrons_eV": 2.84, "least_unscreened_plasma_energy_over_polarisations_eV": 1.97, "polarisation_of_plasmon_and_onset": "across c", "lowest_plasmon_eV": 14.37, "interband_onset_eV": null, "reflectance_percent": {"450 nm": 49, "550 nm": 54, "633 nm": 54, "650 nm": 54}, "permittivity_at_633_nm": {"ε1": 3.9, "ε2": 22}, "interband_ε2": {"0.5 eV": 46, "0.75 eV": 33, "1 eV": 28, "1.25 eV": 25, "1.5 eV": 24, "2 eV": 22, "3 eV": 13, "5 eV": 11}, "colour_CIELAB": {"L*": 78, "a*": -1, "b*": 4, "C*": 4}, "sunlight_absorbed_by_an_opaque_piece_percent": 47, "daylight_through_a_10_nm_film_percent": 22, "width_of_hyperbolic_range_eV": 0.0, "absorption_of_a_small_sphere_in_water_um2_per_um3": {"400 to 700 nm": 15, "700 to 1350 nm": 4.8}, "mean_interband_ε2_from_800_to_2500_nm": 30}, "ground_state": {"method": "r²SCAN", "program": "dft", "energy_above_hull_meV_per_atom": 0, "magnetic_order": "none"}, "notes_on_the_results": {"notes": ["The free electrons' plasma energy is 2.84 eV (3.2 across c and 2.0 along c). The plasmon is given for light polarised across c, where the crystal conducts best. That polarisation's ε₁ first rises through zero at 0.73 eV, but with an ε₂ of 41 that is too damped to count as a plasmon. The lowest zero that is sharp, or has little loss, is the plasmon at 14.37 eV.", "Up to 8 eV, the mean ε₂ of the transitions between bands has a local peak of 14 at 4.6 eV. For light polarised across c, the ε₂ of the transitions between bands is already over 1 at 0.3 eV, the lowest energy that is looked at, so no onset is given. A clear window, in which it stays under 1 just above the plasmon, is looked for only where the plasmon lies under 5 eV.", "At 633 nm, depending on the polarisation, it reflects 56% across c and 49% along c, a contrast of 6 points by the unrounded values.", "The absorption of a small sphere of it in water has no strong, clear peak between 0.5 and 5 eV, but rises to 48 μm² per μm³ by 5 eV. The sphere's plasmon needs ε₁ near −3.5 and a small ε₂.", "From 2.20 eV to 3.07 eV, ε₁ is negative for one polarisation and positive for another, and that is the widest of several such stretches. But to count as hyperbolic it has to be larger in size than ε₂ in both, and no such range is 0.05 eV wide. Within that stretch it comes nearest at 2.52 eV, where ε is −1.2 + 17i across c and 2.5 + 16i along c."]}, "run_times": {"this_property": ["r²SCAN single point with independent-particle optics (16 atoms, 392 k-points, 198 bands, k·p interpolation between the k-points): 67 s on 16 vCPUs (AMD EPYC)."]}}